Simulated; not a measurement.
{"formula": "Fr2KLaF6", "space_group": "Fm-3m", "property": "relaxed structure and formation energy", "method": {"name": "r²SCAN", "program": "dft", "known_error": "On oxides and halides in our tests, it missed measured formation enthalpies by 0.07 eV per atom and volumes by 1% on average."}, "notes": ["A learned potential took the relaxation's first steps, and DFT finished it. No distortion of lower symmetry was looked for, except any that an order of spins or orbitals brings, so the crystal may be unstable against one.", "The values with spin–orbit coupling rest on a further run, with no atom moved. All the others leave it out.", "The hull is built from a list of measured and predicted phases of these elements, in the same method. Most of those were relaxed by a learned potential and then loosely by DFT, which in a few left the potential's cell as it was.", "Our list of phases has no other structure of this formula, so none was compared.", "Nearly all the compounds of Fr from which the hull is built are copies of like elements' compounds, so a missing competing phase is likelier than usual.", "Francium has no stable isotope, so this crystal is radioactive.", "The gap of a halide in r²SCAN is typically 25 to 35% too narrow, by our tests."], "values": {"formation_energy_eV_per_atom": -3.504, "energy_above_hull_meV_per_atom": 15, "band_gap_eV": 6.63, "gap_is_direct": false, "least_direct_gap_eV": 6.66, "density_g_per_cm3": 5.27, "volume_Å3_per_atom": 23.24, "magnetic_order": "none", "formation_energy_with_spin_orbit_eV_per_atom": -3.504, "band_gap_with_spin_orbit_eV": 6.57, "least_direct_gap_with_spin_orbit_eV": 6.57, "dimensions_of_bonding": 3, "is_polar": false, "nearest_neighbours_Å": {"La–F": 2.32, "K–F": 2.56, "Fr–F": 3.45}, "neighbours": {"Fr": "12 F at 3.45 Å [FrF₁₂ cuboctahedron]", "K": "6 F at 2.56 Å [KF₆ octahedron]", "La": "6 F at 2.32 Å [LaF₆ octahedron]", "F": "1 La at 2.32 Å, 1 K at 2.56 Å and 4 Fr at 3.45 Å"}, "lowest_mixture_of_other_formulas": [{"formula": "KLaF4", "space_group": "Pnma", "share_of_atoms": 0.6, "formation_energy_eV_per_atom": -4.025, "structure_is_from": "the Materials Project"}, {"formula": "FrF", "space_group": "Fm-3m", "share_of_atoms": 0.4, "formation_energy_eV_per_atom": -2.761, "structure_is_by_analogy": true}], "energy_above_that_mixture_meV_per_atom": 15}, "structure": {"cell": {"a": 9.76}, "sites": [["Fr", "8c", 0.25, 0.25, 0.25], ["K", "4a", 0, 0, 0], ["La", "4b", 0.5, 0.5, 0.5], ["F", "24e", 0.2627, 0, 0]], "relaxed_in": "r²SCAN", "before_relaxation": {"source": "a guess, made by putting other elements into another crystal's structure, with its cell estimated from like compounds, by learned potentials and a fit to DFT's volumes", "space_group": "Fm-3m", "cell": {"a": 9.83}, "sites": [["Fr", "8c", 0.25, 0.25, 0.25], ["K", "4a", 0, 0, 0], ["La", "4b", 0.5, 0.5, 0.5], ["F", "24e", 0.2614, 0, 0]]}}, "notes_on_the_results": {"notes": ["The formation energy is relative to bcc Fr (a calculated form, as the solid has never been made), bcc K, double hcp La and F₂ molecules.", "The relaxed crystal is itself among the listed phases, one built by analogy with a form of Cs₂KLaF₆.", "No moments survive from a start with parallel spins.", "The band gap is indirect, from X to Γ. The least direct gap lies at Γ."]}, "run_times": {"relaxation_and_ground_state": ["The learned potential PET-MAD, first guess at the structure, which DFT may not use (10 atoms): 8 s on 4 vCPUs (AMD EPYC).", "r²SCAN single point, 3 runs (10 atoms): from 6 s (3×3×3 k-mesh) to 30 s (4×4×4 k-mesh, spin-polarised) on 4 vCPUs (Intel Xeon), summing to 52 s.", "r²SCAN relaxation (10 atoms, 4×4×4 k-mesh, 5 steps): 36 s on 4 vCPUs (Intel Xeon).", "r²SCAN single point with band energies, 2 runs (10 atoms, 4×4×4 k-mesh): 10 s (bands at 5 k-points) and 14 s (bands at 20 k-points) on 4 vCPUs (Intel Xeon).", "r²SCAN+SOC single point with band energies (10 atoms, 3×3×3 k-mesh, bands at 9 k-points): 56 s on 4 vCPUs (Intel Xeon).", "Together these used 12 vCPU-minutes."]}}